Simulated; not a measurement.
{"formula": "La4RhSi3", "space_group": "Pmm2", "property": "orbital make-up of the electronic states", "method": {"name": "r²SCAN, with Löwdin's projections of the states", "program": "our DFT code", "known_error": "In our tests on 61 crystals, our DFT code and VASP agreed within 0.05 eV on a centre and 1 point on a share nine times in ten, but another choice of orbitals often changes a share by 10 to 60% of itself, and typically moves a centre by 0.1 eV, or by 0.3 for an early metal's d and 0.7 for a metal's p."}, "notes": ["Our DFT code projects the states on free atoms' orbitals, made orthogonal by Löwdin's method, and our own script averages over energy, so counts and shares are approximate.", "A shell's centre is the mean energy of the middle 80% of its filled states, over all its element's atoms, and its marks are the means around their 10% and 90% points. Its count includes its share of the bonds, so a formally empty shell has one too.", "Energies are from the Fermi level, and states are counted down to −12 eV, or −17 for La 5d and Si 3p. A shell may have gaps between its marks, so its centre is a mean and needn't be a level. Weight in a distant band can pull a mark far out, and the centre too.", "Densities of states are of both spins, and are converged to about 5%, except beside narrow peaks and in dips. Those at the Fermi level are averaged over about 0.1 eV, so beside a steep edge they take in its tail.", "The rest of the states lies in shells that aren't named, such as most elements' outer s, or in no orbital, as between the atoms. Most metals' empty p shells aren't projected on, so their neighbours' counts and shares take in part of that weight.", "The d shell of La is wide enough to take in part of the neighbours' states, so its weight in the filled states and at the Fermi level can be too high.", "The f shell of La is empty in the free atom, so its count is mixed in from other states, and its weight in the filled states and at the Fermi level depends much on the projection.", "The remaining notes are on the crystal's structure and ground state.", "r²SCAN can give a metal moments that are too large, or that the real one lacks, and can choose the wrong order."], "caution": "The crystal's structure or ground state is in some doubt; see the notes after the results.", "values": {"filled_shells": {"La 5d": {"electrons_per_atom": 2.2, "centre_eV": -1.93, "lower_mark_eV": -5.8, "upper_mark_eV": -0.3}, "La 4f": {"electrons_per_atom": 0.2, "centre_eV": -1.59, "lower_mark_eV": -4.3, "upper_mark_eV": -0.2}, "Rh 4d": {"electrons_per_atom": 8.3, "centre_eV": -2.59, "lower_mark_eV": -3.5, "upper_mark_eV": -1.4}, "Si 3p": {"electrons_per_atom": 2.8, "centre_eV": -2.58, "lower_mark_eV": -5.3, "upper_mark_eV": -0.8}}, "states_at_the_fermi_level_per_eV_per_atom": 0.75, "mean_states_per_eV_per_atom_in_ranges_from_the_fermi_level": {"−1.5 to 0 eV": 0.62, "−0.3 to 0 eV": 0.71, "0 to 0.3 eV": 0.87, "0 to 1.5 eV": 0.88}, "shares_at_the_fermi_level_percent": {"La 5d": 53, "Si 3p": 18, "Rh 4d": 7, "La 4f": 7, "the rest": 14}, "states_at_the_fermi_level_per_eV_per_atom_of_its_element": {"La 5d": 0.8, "La 4f": 0.1, "Rh 4d": 0.43, "Si 3p": 0.36}}, "structure": {"cell": {"a": 4.077, "b": 4.48, "c": 11.182}, "sites": [["La", "1a", 0, 0, 0], ["La", "1b", 0, 0.5, 0.4904], ["La", "1c", 0.5, 0, 0.7066], ["La", "1d", 0.5, 0.5, 0.216], ["Rh", "1a", 0, 0, 0.2801], ["Si", "1b", 0, 0.5, 0.7868], ["Si", "1c", 0.5, 0, 0.4102], ["Si", "1d", 0.5, 0.5, 0.9173]], "relaxed_in": "r²SCAN", "starting_structure": "a calculated one from the Alexandria database"}, "ground_state": {"method": "r²SCAN", "program": "our DFT code", "energy_above_hull_meV_per_atom": 69, "magnetic_order": "ferromagnetic", "kind_of_order_is_decided_in_this_method": false}, "notes_on_the_results": {"notes": ["Within 1.5 eV of the Fermi level the density of states, per eV and atom and averaged over about 0.1 eV, is highest (1.12) at +0.70 eV. Within 1.5 eV of the Fermi level it is lowest (0.43) at −1.30 eV.", "The remaining notes are on the crystal's structure and ground state.", "The magnetic order is undecided, since the lowest states are too close to rank with confidence."]}, "run_times": {"this_property": ["Our DFT code, r²SCAN single point with density of states (8 atoms, 288 k-points, 1,440-point k-mesh for the density of states, spin-polarised): 1.9 min on 16 vCPUs (AMD EPYC)."]}}